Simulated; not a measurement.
{"formula": "Ca2Pd5Al2Sn", "space_group": "P4/mbm", "property": "Mössbauer parameters", "of": {"nucleus": "119Sn"}, "method": {"name": "r²SCAN", "program": "dft", "known_error": "In our tests its isomer shifts missed 27 measured ones by 0.12 mm/s on average, and its splittings were typically a quarter off, and too large for tin(II)."}, "notes": ["The parameters are for atoms at rest. Velocities are for the γ ray of 23.87 keV. The splitting has the sign of eQVzz, for the excited level's tabulated quadrupole moment Q of −132 mb (Stone, IAEA, INDC(NDS)-0833, 2021).", "The isomer shift is against CaSnO₃ or SnO₂, from the density at the nucleus by a straight line that is fitted to the measured shifts of 27 sites. How well it ranks similar crystals hasn't been tested.", "Spin–orbit coupling is left out, which can move the gradients at and beside Sn. In our tests it moved some heavy elements' by next to nothing, and Bi's in Bi₂Se₃ by over half."], "values": {"sites": {"Sn": {"isomer_shift_mm_per_s": 1.74, "quadrupole_splitting_mm_per_s": -0.64, "Vzz_1e21_V_per_m2": 7.7, "asymmetry": 0, "Vzz_axis": "along c"}}}, "structure": {"cell": {"a": 10.191, "c": 3.521}, "sites": [["Ca", "4g", 0.178, 0.678, 0], ["Pd", "2c", 0, 0.5, 0.5], ["Pd", "8j", 0.0617, 0.2115, 0.5], ["Al", "4g", 0.3801, 0.8801, 0], ["Sn", "2a", 0, 0, 0]], "relaxed_in": "r²SCAN", "starting_structure": "a calculated one from the Alexandria database"}, "ground_state": {"method": "r²SCAN", "program": "dft", "energy_above_hull_meV_per_atom": 103, "magnetic_order": "none"}, "notes_on_the_results": {"notes": ["By Löwdin's projections, Sn's valence shell holds 1.42 s and 2.84 p electrons, of which the p orbital along the axis of Vzz holds 0.85 electrons, and the two across it 1.00 each on average. These counts move charge from anions to cations, so they compare only between sites with like neighbours, and to about 0.03 electron. In our tests an imbalance of under 0.2 electron followed the gradient poorly. In a few test crystals an s electron was worth about +3.6 mm/s of shift, and a p electron −0.4."]}, "run_times": {"this_property": ["r²SCAN single point with electric field gradients, 2 runs (20 atoms): 17 s (252 k-points) and 43 s (550 k-points) on 16 vCPUs (Intel Xeon).", "r²SCAN single point (20 atoms, 252 k-points): 20 s on 16 vCPUs (Intel Xeon).", "Together these used 21 vCPU-minutes."]}}